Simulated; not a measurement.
{"formula": "BaSr2As4", "space_group": "Fdd2", "property": "electric field gradients and quadrupole couplings", "method": {"name": "r²SCAN+rVV10", "program": "dft", "known_error": "In our tests on 74 crystals, 83 quadrupole couplings of various elements lay typically 10% from the measured ones, and within 25% four times in five, though small ones can be far off."}, "notes": ["The gradients are for atoms at rest. Vzz is the tensor's principal value of largest size. A coupling is the size of eQVzz/h, for the isotope's tabulated quadrupole moment Q (Stone, IAEA, INDC(NDS)-0833, 2021). A site's number counts its element's sites in the structure's order."], "caution": "The crystal's structure or ground state is in some doubt; see the notes after the results.", "structure": {"cell": {"a": 14.885, "b": 18.065, "c": 6.208}, "sites": [["Ba", "8a", 0, 0, 0], ["Sr", "16b", 0.0024, 0.166, 0.4804], ["As", "16b", 0.0819, 0.3278, 0.5015], ["As", "16b", 0.087, 0.4971, 1.0029]], "relaxed_in": "r²SCAN+rVV10", "starting_structure": "a calculated one, made by putting other elements into a structure from the Materials Project or the Crystallography Open Database and relaxing it with the learned potential PET-OMat"}, "values": {"sites": {"Ba": {"Vzz_1e21_V_per_m2": 5.25, "asymmetry": 0.28, "isotope": "137Ba", "quadrupole_coupling_size_MHz": 29.9, "highest_NQR_line_MHz": 15.2}, "Sr": {"Vzz_1e21_V_per_m2": -2.99, "asymmetry": 0.56, "isotope": "87Sr", "quadrupole_coupling_size_MHz": 22.1, "highest_NQR_line_MHz": 3.58}, "As1": {"Vzz_1e21_V_per_m2": 28.8, "asymmetry": 0.17, "Vzz_axis": "towards a neighbouring As", "isotope": "75As", "quadrupole_coupling_size_MHz": 217, "highest_NQR_line_MHz": 109}, "As2": {"Vzz_1e21_V_per_m2": -26.9, "asymmetry": 0.58, "Vzz_axis": "at 89° to its shortest bond (to As)", "isotope": "75As", "quadrupole_coupling_size_MHz": 203, "highest_NQR_line_MHz": 107}}}, "ground_state": {"method": "r²SCAN+rVV10", "program": "dft", "energy_above_hull_meV_per_atom": 12, "magnetic_order": "none"}, "notes_on_the_results": {"notes": ["By Löwdin's projections, As1's p orbital along the axis of Vzz holds 0.95 electrons, and the two across it 1.42 each on average; As2's p orbital along the axis of Vzz holds 1.47 electrons, and the two across it 1.03 each on average. These counts move charge from anions to cations, so they compare only between sites with like neighbours, and to about 0.03 electron. In our tests such counts followed large changes of a gradient, but not always those of about 10%.", "The remaining notes are on the crystal's structure and ground state.", "At its size, the gap in r²SCAN+rVV10 is typically 20 to 40% too narrow, by our tests, and can be under half the real one."]}, "run_times": {"this_property": ["r²SCAN+rVV10 single point with electric field gradients (14 atoms, 96 k-points): 61 s on 4 vCPUs (AMD EPYC).", "r²SCAN+rVV10 single point (14 atoms, 96 k-points): 82 s on 4 vCPUs (AMD EPYC).", "Together these used 9.5 vCPU-minutes."]}}